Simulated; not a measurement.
{"material": "amorphous SiO₂/largely crystalline HfO₂ with an oxide layer of Mg, at 3.6×10¹⁴ cations/cm²", "family": "thinner and thicker dipole layers between amorphous silica and largely crystalline hafnia", "design": {"dopant": "Mg", "codopant": null, "share": 50, "cations": 4}, "added_cations_1e14_per_cm2": {"Mg": 3.63}, "method": "Learned potentials made this structure. NEP89 quenched the two films, and PET-MAD relaxed them, and then, with every mass set to 25 u, melted the middle of the stack at 5000 K, held it at 3200 K for 4.5 ps, cooled it to 1400 K in 9 ps and then to 100 K, and relaxed it. r²SCAN at 500 eV (PAW, Γ point, dipole correction) then relaxed it for up to 12 steps, towards 0.12 eV/Å. Atoms tagged 0 stayed where the potentials put them, and those tagged 2 moved as one body. The undoped stacks' and crystalline oxides' values were calculated beforehand in the DFT code, with the same PAW files. A threshold shift is the vacuum step of a blank, which is the same stack with a layer of HfO₂, less this stack's. The blank's layer has as many cations as this one. What HSE06 adds to the blank is taken from a blank with eight. No cell was tested for whether bonds still join the silica to the hafnia.", "check_against_measurements": "At this dose the method failed its check. With La, Al and Y, mean shifts from the blank were 0.165 V off, where predicting no shift gives 0.166, though the three came out in the measured order. From the stack with no layer, which wasn't the check's zero, they were 0.05 V off. The measured values were interpolated or scaled from other doses, and the other elements and quantities are unchecked at this one. Measured with Mg alone, in other stacks: −0.2 V (Ritzenthaler et al., ICICDT 2015) and −0.5 V (Sato et al., VLSI Symposium 2008), both at unknown doses.", "limits": "There is no silicon channel, gate metal or fixed charge, and the layer was put at the interface by hand. The potentials have no explicit long-range electrostatics. PET-MAD's energies favour large dipoles more than r²SCAN's do, so it probably exaggerates differences between layers. The slab's free faces can set its gap. The melt's height is fixed by an assumed volume for each oxide, which the added thickness mostly repeats.", "note": "This is one small glass. Its step scatters from glass to glass by 0.6 to 1.2 V, depending on the layer, so only the mean of many is a prediction. A state's shares are as the DFT code divides it among the atoms, and another division would give other shares.", "zero_of_the_shifts": "The blank only adds HfO₂ to HfO₂, which should shift nothing, yet its vacuum step lies 0.21 ± 0.05 V from that of the stack with no layer, for an unknown cause. So the zero of these shifts is unsure by about that much, and those from the blank were mostly more negative than the measured ones.", "threshold_shift_of_all_cells_V": {"mean": -0.235, "standard_error": 0.078, "cells": 127, "mean_from_the_stack_with_no_layer": -0.021}, "r2SCAN": {"vacuum_step_hafnia_less_silica_eV": -1.02, "slab_gap_eV": 4.449, "highest_filled_state_shares": {"O": 0.95, "Si": 0.0, "Hf": 0.05, "Mg": 0.0}, "lowest_empty_state_shares": {"O": 0.45, "Si": 0.01, "Hf": 0.47, "Mg": 0.06}, "threshold_shift_V": -0.169, "largest_force_left_eV_per_angstrom": 0.104, "dopants": {"Mg": {"effective_coordination_number": 4.1, "oxygen_bond_angstrom": 2.002, "share_of_its_oxygens_on_Si": 0.67, "share_of_its_oxygens_on_Hf": 0.5}}, "Si_O_Si_bridges": 44, "oxygens_on_one_Si": 8, "O_O_bonds": 0}, "structure_from_the_learned_potentials": {"cell_angstrom": [10.5, 10.5, 27.0], "elements": "O O Si O O O O O O O Si O O O Si Si O O Si Si O O Si Si O O Si O Si Si O Si Si Si Si Si O Si Si O Si O Si O O O O O Si O O O O O O Si O O O O O O O Si O O Si O O O O O O Hf Hf Hf O O O Hf O O O O O Hf O O O Hf Hf Hf O O O Hf O O O O O Hf O O O O O O O Hf O O O O Hf O Hf O O Hf Hf O O O Hf O O O O O Hf O Hf Hf Hf Hf O Hf O O O Hf O Hf O Mg O O Mg O Mg Mg", "tags": "10100010110100101111011010000011100011111111101011110000100000100001011122112221211122111112122221211212212122121111121221112222222111121112222111111111", "positions_angstrom": [[8.396, 8.763, 9.899], [10.096, 2.97, 5.99], [1.143, 9.714, 11.216], [10.276, 7.886, 8.114], [8.275, 9.634, 7.47], [0.673, 5.413, 7.232], [8.255, 4.741, 10.369], [6.567, 9.819, 5.325], [1.183, 6.292, 9.669], [10.398, 8.674, 11.6], [7.968, 6.648, 6.339], [6.345, 6.189, 13.034], [10.433, 0.871, 7.535], [6.603, 4.826, 8.331], [6.396, 7.252, 11.853], [10.237, 1.318, 5.98], [9.48, 7.041, 14.876], [10.355, 5.513, 13.22], [8.046, 1.463, 11.742], [2.402, 5.55, 10.452], [8.426, 7.992, 5.484], [3.877, 2.39, 11.148], [5.254, 2.981, 11.823], [3.906, 7.888, 7.889], [3.626, 6.565, 10.669], [9.047, 0.356, 5.356], [1.273, 0.52, 8.366], [5.052, 3.951, 6.51], [8.095, 9.594, 5.857], [8.754, 8.41, 8.422], [5.747, 4.096, 10.755], [3.849, 8.162, 10.825], [3.206, 2.686, 9.668], [2.573, 0.771, 5.826], [4.541, 2.48, 6.961], [5.128, 10.182, 5.99], [0.975, 0.463, 12.149], [0.743, 4.316, 12.451], [8.826, 8.927, 11.426], [7.925, 7.832, 12.238], [6.73, 5.065, 9.924], [5.185, 8.34, 11.764], [0.399, 6.229, 14.654], [2.802, 4.251, 9.59], [2.052, 5.121, 11.954], [2.347, 10.496, 7.262], [8.691, 2.001, 13.124], [4.578, 6.407, 7.74], [9.316, 3.572, 10.003], [0.019, 3.815, 11.056], [6.461, 6.587, 10.376], [1.802, 7.035, 14.668], [7.896, 7.128, 7.908], [5.435, 1.147, 6.672], [3.135, 2.264, 6.164], [9.962, 4.317, 6.953], [8.275, 10.378, 11.81], [4.354, 2.448, 8.567], [2.32, 7.533, 7.651], [6.473, 6.124, 5.982], [8.878, 5.3, 6.229], [1.109, 0.936, 5.145], [4.122, 8.646, 9.305], [0.96, 6.769, 8.126], [9.624, 3.639, 8.399], [4.681, 8.892, 6.876], [5.628, 5.337, 7.133], [1.923, 1.806, 9.186], [3.78, 10.468, 5.066], [2.566, 8.924, 11.427], [1.067, 3.206, 13.496], [0.977, 9.987, 9.584], [5.593, 5.671, 19.923], [6.848, 2.169, 21.504], [8.427, 3.742, 16.408], [5.798, 2.186, 17.753], [8.316, 5.673, 20.11], [5.593, 2.17, 19.922], [5.556, 0.42, 21.879], [3.006, 7.586, 16.229], [5.554, 7.426, 21.879], [0.64, 5.089, 15.818], [4.391, 2.153, 16.308], [6.543, 6.419, 15.931], [0.301, 3.922, 21.871], [9.432, 7.422, 20.397], [9.614, 9.289, 16.36], [9.7, 7.524, 18.249], [9.679, 3.735, 18.252], [3.098, 0.418, 16.718], [8.362, 0.394, 16.713], [6.85, 9.168, 21.504], [6.928, 0.477, 18.117], [3.068, 2.172, 20.119], [5.596, 9.167, 19.921], [9.43, 3.922, 20.396], [0.302, 0.421, 21.872], [6.92, 7.482, 18.168], [8.318, 9.171, 20.111], [4.381, 3.921, 18.21], [7.122, 9.28, 16.236], [4.18, 7.424, 20.409], [7.125, 1.967, 15.99], [7.997, 7.42, 21.927], [2.742, 3.922, 21.931], [4.346, 7.391, 18.083], [5.554, 3.924, 21.88], [9.665, 2.041, 16.238], [7.995, 3.922, 21.923], [1.592, 9.17, 21.504], [8.865, 5.628, 16.962], [0.3, 7.422, 21.872], [4.346, 9.227, 16.238], [1.606, 7.216, 17.588], [5.716, 5.85, 17.677], [5.268, 3.483, 13.369], [0.545, 2.15, 17.79], [0.344, 5.666, 19.915], [6.818, 3.975, 17.617], [1.594, 5.669, 21.503], [6.849, 5.672, 21.504], [1.674, 3.987, 17.968], [4.422, 0.412, 18.264], [7.73, 4.33, 14.627], [9.431, 0.422, 20.398], [3.065, 9.174, 20.118], [2.741, 0.422, 21.934], [3.066, 5.673, 20.117], [0.34, 2.17, 19.917], [7.997, 0.42, 21.926], [4.182, 0.422, 20.41], [9.683, 0.446, 18.286], [8.293, 7.559, 16.565], [0.537, 9.149, 17.767], [5.751, 9.165, 17.766], [4.182, 3.924, 20.407], [1.699, 0.408, 18.162], [3.104, 3.771, 16.621], [4.053, 5.513, 15.993], [0.342, 9.167, 19.916], [8.314, 2.171, 20.11], [1.594, 2.171, 21.503], [2.74, 7.422, 21.932], [0.227, 5.6, 17.796], [8.649, 2.124, 10.382], [6.978, 2.587, 14.035], [1.93, 2.073, 16.23], [6.444, 1.805, 11.919], [5.67, 5.201, 14.511], [1.886, 9.343, 16.2], [8.313, 5.998, 13.578], [0.139, 1.609, 13.358]]}, "structure_after_r2SCAN": {"cell_angstrom": [10.5, 10.5, 27.0], "elements": "O O Si O O O O O O O Si O O O Si Si O O Si Si O O Si Si O O Si O Si Si O Si Si Si Si Si O Si Si O Si O Si O O O O O Si O O O O O O Si O O O O O O O Si O O Si O O O O O O Hf Hf Hf O O O Hf O O O O O Hf O O O Hf Hf Hf O O O Hf O O O O O Hf O O O O O O O Hf O O O O Hf O Hf O O Hf Hf O O O Hf O O O O O Hf O Hf Hf Hf Hf O Hf O O O Hf O Hf O Mg O O Mg O Mg Mg", "tags": "10100010110100101111011010000011100011111111101011110000100000100001011122112221211122111112122221211212212122121111121221112222222111121112222111111111", "positions_angstrom": [[8.388, 8.808, 9.881], [10.096, 2.97, 5.99], [1.06, 9.799, 11.304], [10.276, 7.886, 8.114], [8.275, 9.634, 7.47], [0.673, 5.413, 7.232], [8.196, 4.645, 10.426], [6.567, 9.819, 5.325], [1.125, 6.285, 9.67], [10.333, 8.711, 11.61], [7.968, 6.648, 6.339], [6.142, 6.124, 12.876], [10.433, 0.871, 7.535], [6.603, 4.826, 8.331], [6.302, 7.265, 11.774], [10.237, 1.318, 5.98], [8.766, 6.748, 14.639], [9.934, 5.248, 13.019], [8.003, 1.442, 11.699], [2.315, 5.564, 10.497], [8.426, 7.992, 5.484], [3.755, 2.215, 11.002], [5.105, 2.844, 11.638], [3.906, 7.888, 7.889], [3.5, 6.609, 10.781], [9.047, 0.356, 5.356], [1.273, 0.52, 8.366], [5.052, 3.951, 6.51], [8.095, 9.594, 5.857], [8.754, 8.41, 8.422], [5.655, 4.028, 10.68], [3.747, 8.212, 10.851], [3.132, 2.703, 9.578], [2.573, 0.771, 5.826], [4.541, 2.48, 6.961], [5.128, 10.182, 5.99], [0.831, 0.507, 12.295], [0.613, 4.228, 12.435], [8.754, 8.925, 11.43], [7.798, 7.833, 12.154], [6.684, 5.02, 9.922], [5.12, 8.378, 11.729], [-0.262, 6.119, 14.428], [2.801, 4.283, 9.646], [1.862, 5.126, 11.973], [2.347, 10.496, 7.262], [8.579, 2.05, 13.068], [4.578, 6.407, 7.74], [9.276, 3.489, 9.987], [0.005, 3.603, 11.046], [6.392, 6.553, 10.315], [1.068, 6.984, 14.321], [7.896, 7.128, 7.908], [5.435, 1.147, 6.672], [3.135, 2.264, 6.164], [9.962, 4.317, 6.953], [8.176, 10.359, 11.845], [4.354, 2.448, 8.567], [2.32, 7.533, 7.651], [6.473, 6.124, 5.982], [8.878, 5.3, 6.229], [1.109, 0.936, 5.145], [4.054, 8.633, 9.318], [0.96, 6.769, 8.126], [9.624, 3.639, 8.399], [4.681, 8.892, 6.876], [5.628, 5.337, 7.133], [1.845, 1.899, 9.054], [3.78, 10.468, 5.066], [2.509, 9.026, 11.477], [1.07, 3.288, 13.645], [0.973, 10.082, 9.654], [4.437, 5.421, 19.628], [5.692, 1.919, 21.21], [7.301, 3.518, 16.346], [4.552, 1.964, 17.431], [7.16, 5.423, 19.815], [4.438, 1.919, 19.628], [4.4, 0.17, 21.584], [1.997, 7.379, 16.065], [4.398, 7.176, 21.584], [0.071, 4.998, 15.602], [3.13, 1.943, 15.961], [5.558, 5.931, 15.739], [-0.855, 3.671, 21.576], [8.276, 7.171, 20.103], [8.479, 9.026, 16.082], [8.577, 7.27, 17.967], [8.599, 3.502, 18.003], [1.96, 0.169, 16.394], [7.193, 0.124, 16.449], [5.694, 8.918, 21.21], [5.766, 0.228, 17.821], [1.912, 1.922, 19.824], [4.44, 8.916, 19.626], [8.275, 3.671, 20.102], [-0.854, 0.17, 21.577], [5.821, 7.204, 17.837], [7.162, 8.92, 19.816], [3.228, 3.671, 17.86], [6.016, 8.974, 15.95], [3.024, 7.174, 20.114], [5.98, 1.754, 15.727], [6.842, 7.169, 21.633], [1.587, 3.671, 21.636], [3.255, 7.188, 17.867], [4.399, 3.673, 21.585], [8.464, 1.818, 16.038], [6.839, 3.671, 21.628], [0.437, 8.92, 21.209], [8.027, 5.361, 16.591], [-0.855, 7.171, 21.577], [3.262, 8.999, 15.977], [0.517, 7.033, 17.403], [4.484, 5.5, 17.409], [4.877, 3.287, 13.155], [-0.595, 1.852, 17.499], [-0.812, 5.415, 19.62], [5.696, 3.71, 17.499], [0.438, 5.419, 21.208], [5.694, 5.421, 21.209], [0.58, 3.596, 17.575], [3.274, 0.206, 17.954], [7.108, 4.049, 14.422], [8.275, 0.172, 20.104], [1.91, 8.924, 19.824], [1.586, 0.172, 21.639], [1.911, 5.423, 19.822], [-0.815, 1.919, 19.622], [6.841, 0.17, 21.631], [3.026, 0.172, 20.115], [8.538, 0.174, 18.0], [7.224, 7.251, 16.313], [-0.597, 8.909, 17.486], [4.667, 8.903, 17.498], [3.026, 3.673, 20.112], [0.587, 0.198, 17.873], [1.829, 3.588, 16.023], [2.903, 5.367, 15.899], [-0.813, 8.916, 19.622], [7.158, 1.92, 19.815], [0.439, 1.92, 21.208], [1.584, 7.171, 21.637], [-0.722, 5.358, 17.535], [8.57, 2.047, 10.299], [6.546, 2.289, 13.846], [0.617, 1.656, 15.711], [6.355, 1.739, 11.815], [5.253, 4.959, 14.095], [0.766, 9.088, 15.964], [7.94, 5.467, 13.34], [0.018, 1.617, 13.674]]}, "run_times": ["melt and quench of 2 cells with the learned potential PET-MAD, 64 runs (152 atoms): 2,771 to 5,399 s each on 4 vCPUs (AMD EPYC, Intel Xeon).", "r²SCAN relaxation, 128 runs (152 atoms): 72 to 537 s each on 16 vCPUs (AMD EPYC, Intel Xeon).", "HSE06 single point, 4 runs (152 atoms): 340 to 747 s each on 16 vCPUs (AMD EPYC, Intel Xeon)."]}